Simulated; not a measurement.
{"formula": "La3Cu4P4O2", "space_group": "I4/mmm", "property": "surface energy and work function", "of": {"face": "(0 0 1)", "terminations": ["P, with La at 1.13 Å beneath it as cut", "2 Cu, with P at 1.17 Å beneath it as cut"]}, "method": {"name": "r²SCAN on a slab", "program": "dft", "known_error": "In our r²SCAN tests, work functions were 0.2 eV too low on average and up to 0.7 (37 faces of 16 crystals), and five elements' mean surface energies within 21% of measurement; compounds' are untested."}, "notes": ["The surface stress is rough: in our test on one face of a metal, it went from 0.8 to 1.9 N/m with the mesh and the thickness.", "The cut breaks 24.5 Cu–P (2.45 Å) and 24.5 La–Cu (3.22 Å) bonds per nm², for the two new faces together.", "The slab's two sides differ, so its energy and stress are their means, and any pair of numbers is in the order of the terminations.", "The slab is bare and stoichiometric. A learned potential (PET-OMat) chose its cut and starting positions, from which r²SCAN relaxed it, with its middle held. A reconstruction may have been missed, and no other thickness was tried."], "values": {"mean_surface_energy_J_per_m2": 0.81, "work_function_eV": [4.25, 4.22], "mean_tensile_surface_stress_averaged_over_directions_N_per_m": -0.6, "outer_atoms_move_out_from_slab_middle_A": [{"P": -0.14}, {"Cu": -0.21}]}, "structure": {"cell": {"a": 4.042, "c": 26.889}, "sites": [["La", "2a", 0, 0, 0], ["La", "4e", 0, 0, 0.296], ["Cu", "8g", 0, 0.5, 0.0934], ["P", "4e", 0, 0, 0.1369], ["P", "4e", 0, 0, 0.4581], ["O", "4d", 0, 0.5, 0.25]], "relaxed_in": "r²SCAN", "starting_structure": "a calculated one from the Materials Project", "slab": {"atoms": 13, "thickness_A": 13.4, "surface_cell": {"a": 4.04, "b": 4.04, "gamma": 90.0}}}, "ground_state": {"method": "r²SCAN", "program": "dft", "energy_above_hull_meV_per_atom": 0, "magnetic_order": "none"}, "run_times": {"this_property": ["The learned potential PET-OMat, first guess at the structure, which DFT may not use (13 atoms): 9 s on 4 vCPUs (AMD EPYC).", "The learned potential PET-OMat, screening and relaxations of candidate slabs, 3 runs (at most 112 atoms): from 42 s (1 face) to 4.0 min (13 faces) on 16 vCPUs (AMD EPYC), summing to 6.1 min.", "r²SCAN relaxation in a fixed cell, 4 runs (cell with vacuum): from 13 s (13 atoms, 81 k-points, 5 steps) to 3.2 min (78 atoms, 15 k-points, 6 steps) on 16 vCPUs (AMD EPYC), summing to 6.6 min.", "r²SCAN single point, 7 runs: from 28 s (13 atoms, 980 k-points) to 2.4 min (78 atoms, 28 k-points, cell with vacuum) on 16 vCPUs (AMD EPYC), summing to 8.8 min.", "r²SCAN single point (13 atoms, 196 k-points, cell with vacuum): 35 s on 4 vCPUs (AMD EPYC).", "Together these used 5.8 vCPU-hours.", "These runs were for 4 cuts of its faces together."]}}